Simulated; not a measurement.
{"material": "amorphous Er₀.₅Mg₀.₅O₀.₉₁N₀.₂₃ on monolayer WSe₂", "family": "amorphous insulators on monolayer channels", "design": {"channel": "WSe2", "host": "Er", "guest": "Mg", "share": 0.5, "nitrogen": 0.2}, "what": "one periodic stack of amorphous Er₀.₅Mg₀.₅O₀.₉₁N₀.₂₃ and monolayer WSe₂, with two interfaces", "formula": "Er31Mg31W12H8N15O59Se24", "method": "A stack is periodic, with one perfect trigonal prismatic sheet of 12 formula units between the two faces of a film of the insulator. The film was melted and quenched alone by the learned potential PET-MAD, with every mass set to 25 u, and four hydrogens on each face, which extra anions balance (two H₂O in an oxide). Restraints kept it within 21 Å, the anions apart, and each hydrogen on an anion near its face. That potential, with D3's dispersion, laid the sheet on the film and set the stack's height. Then r²SCAN+rVV10 relaxed its atoms for up to about eight steps at Γ, and r²SCAN at one other k-point lined up the sheet and the film's middle by the potentials at their atoms. The insulator's edges are medians over 6 cells of the glass alone, which PET-MAD quenched and r²SCAN relaxed. They are from PBE0 with 1/ε∞ of exact exchange, in one snapshot of PET-MAD's zero-point and 300 K vibrations. The sheet is cut from the 2H crystal, as r²SCAN+rVV10 relaxes that. Its edges are the free sheet's in HSE06, each moved as spin–orbit coupling moves r²SCAN's. The code is our DFT code, but for the crystal, the spin–orbit shifts and the glass's ε∞, which are VASP's.", "check_against_measurements": {"summary": "This method failed its check, against 20 barriers for holes by photoemission on MoS₂ and WS₂ of one or more layers. A change of insulator was 1.31 eV off (root mean square), where 0.5 was allowed and predicting no change gives 1.28. The values were 1.0 eV off, and the worst, one each of TiO₂ and ZnO, 2.5 eV. Three changes of channel on silica were 0.95 eV off, against 0.57. Six conduction edges by internal photoemission were from 0.4 eV too low to 1.4 eV too high. These figures are from before hydrogen was tethered to the anions in the melt. The channel's gap, which the barrier for electrons subtracts, is unchecked, as are the density, the permittivity and the bonds.", "properties": {}}, "known_limit": "Where our DFT code holds a lanthanide's 4f shell in the core, it uses pslibrary's PAW files with an added f projector. That projector was set by agreement with VASP, so a repeat in VASP isn't wholly independent.", "caveats": ["The barriers rest on the dipoles of the film's faces, which the potential and the assumed amount of hydrogen set, and the standard errors leave that out. The potential feels no long-range field, and nothing keeps a film unpolarised. So a stack's barriers are for the film's middle, between faces whose own can differ by 2 eV. An insulator that is grown on a sheet may meet it quite differently, and its screening of the sheet's gap isn't included.", "A stack has a gap if r²SCAN gives it over 0.3 eV at its one k-point. The others are averaged in, and the mean is unsound if they are the majority.", "The learned potential treated Er as Y. DFT has Er with its 4f shell in the core, so the edges leave out any 4f levels.", "By our own rule, a cell is partly crystallised if its cations' strongest Bragg peak is over half a perfect crystal's. Glassy ones have 0.15 to 0.4 of it, and some lie between.", "The hybrid's gaps of these glasses can miss those of real films by about 2 eV either way. Silica's is 9.9 eV against a measured 8.9 (Afanas'ev and Stesmans, 2000).", "The quick quench leaves defects in some films, such as molecules of water, or silicon with under four anions."], "this_stack": {"electron_barrier_ev": 2.246, "hole_barrier_ev": -0.141, "r2scan_gap_at_one_k_point_ev": 0.602}, "mean_of_all_stacks": {"electron_barrier_ev": 2.204, "hole_barrier_ev": -0.1, "percent_with_a_gap": 87.5}, "partly_crystallised": false, "strongest_bragg_peak_of_the_cations": 0.227, "closest_pair_across_without_hydrogen": {"atoms": "Se–Mg", "angstrom": 3.08}, "hydrogens_on_no_anion": 0, "oxygens_with_two_or_more_hydrogens": 0, "quench_ps": 14.7, "structure_from_learned_potential": {"lattice_angstrom": [[11.424, 0.0, 0.0], [-5.712, 9.894, 0.0], [0.0, 0.0, 26.304]], "sites_fractional": [["W", 0.1823, 0.6677, 0.0633], ["Se", 0.8505, 0.3355, 0.9998], ["Se", 0.8502, 0.3341, 0.1265], ["W", 0.3486, 0.999, 0.0631], ["Se", 0.0156, 0.6668, 0.9998], ["Se", 0.0157, 0.6686, 0.1265], ["W", 0.1819, 0.1674, 0.0627], ["Se", 0.8476, 0.8332, 0.9998], ["Se", 0.8494, 0.8347, 0.1266], ["W", 0.3493, 0.5003, 0.0632], ["Se", 0.0153, 0.1667, 0.9996], ["Se", 0.0163, 0.1677, 0.1263], ["W", 0.5148, 0.8328, 0.0642], ["Se", 0.1832, 0.5012, 0.9998], ["Se", 0.1824, 0.5, 0.1258], ["W", 0.5166, 0.3348, 0.0636], ["Se", 0.1824, 0.9999, 0.0001], ["Se", 0.18, 0.9989, 0.1252], ["W", 0.6825, 0.6681, 0.0642], ["Se", 0.3505, 0.3335, 0.9997], ["Se", 0.3485, 0.3337, 0.1261], ["W", 0.85, 0.0006, 0.0633], ["Se", 0.5158, 0.6668, 0.0012], ["Se", 0.5146, 0.6664, 0.1274], ["W", 0.6856, 0.1679, 0.0626], ["Se", 0.3494, 0.8332, 0.0002], ["Se", 0.3485, 0.8339, 0.1271], ["W", 0.8499, 0.5014, 0.0638], ["Se", 0.516, 0.1666, 0.0003], ["Se", 0.5195, 0.1667, 0.1246], ["W", 0.0137, 0.8328, 0.0627], ["Se", 0.6832, 0.5025, 0.0015], ["Se", 0.6827, 0.5007, 0.1273], ["W", 0.0161, 0.3336, 0.0629], ["Se", 0.6815, 0.9977, 0.0009], ["Se", 0.6836, 0.0016, 0.1264], ["O", 0.0887, 0.1703, 0.4001], ["Er", 0.357, 0.1913, 0.6513], ["O", 0.8077, 0.3281, 0.6681], ["N", 0.2686, 0.5141, 0.6748], ["O", 0.2725, 0.9835, 0.6879], ["Mg", 0.6523, 0.8897, 0.6415], ["O", 0.1653, 0.2074, 0.6418], ["O", 0.0042, 0.5416, 0.5284], ["Mg", 0.9727, 0.3612, 0.7572], ["N", 0.0517, 0.8573, 0.3451], ["Mg", 0.5404, 0.3526, 0.7619], ["O", 0.384, 0.4274, 0.4349], ["Mg", 0.4736, 0.3214, 0.8787], ["Mg", 0.0008, 0.3687, 0.5354], ["O", 0.7023, 0.2415, 0.2719], ["Er", 0.001, 0.032, 0.5973], ["Er", 0.829, 0.6613, 0.3462], ["Mg", 0.2363, 0.5625, 0.7475], ["O", 0.4803, 0.2197, 0.8208], ["O", 0.5806, 0.6843, 0.6383], ["O", 0.6364, 0.4906, 0.3183], ["O", 0.1145, 0.0907, 0.7886], ["O", 0.1392, 0.1896, 0.2892], ["O", 0.0686, 0.5556, 0.2375], ["Mg", 0.3607, 0.9263, 0.4746], ["N", 0.7074, 0.3721, 0.4276], ["O", 0.5094, 0.2038, 0.7186], ["N", 0.9637, 0.6542, 0.8383], ["Mg", 0.3998, 0.9571, 0.3483], ["O", 0.5321, 0.8656, 0.5793], ["Mg", 0.0814, 0.8617, 0.6917], ["Mg", 0.8927, 0.2273, 0.6429], ["Er", 0.8685, 0.5545, 0.764], ["Mg", 0.7038, 0.9452, 0.8539], ["N", 0.9817, 0.9546, 0.5146], ["Er", 0.7879, 0.7138, 0.6726], ["N", 0.8897, 0.8202, 0.2634], ["N", 0.9771, 0.8452, 0.6275], ["Mg", 0.1979, 0.683, 0.5304], ["O", 0.5732, 0.9101, 0.2534], ["Er", 0.6782, 0.1701, 0.4509], ["O", 0.5821, 0.6536, 0.5066], ["N", 0.7044, 0.945, 0.4707], ["Er", 0.9961, 0.0024, 0.3192], ["O", 0.7743, 0.5639, 0.612], ["O", 0.7698, 0.1193, 0.889], ["O", 0.2964, 0.0736, 0.5786], ["Mg", 0.1829, 0.006, 0.5195], ["Er", 0.4003, 0.5979, 0.8447], ["Er", 0.5776, 0.5411, 0.5758], ["Mg", 0.2985, 0.681, 0.4114], ["Mg", 0.712, 0.7134, 0.777], ["O", 0.9577, 0.6363, 0.4145], ["Er", 0.9539, 0.7098, 0.5609], ["Er", 0.5139, 0.8385, 0.7533], ["O", 0.1304, 0.292, 0.522], ["Er", 0.3122, 0.0799, 0.7665], ["O", 0.1502, 0.3835, 0.7792], ["Mg", 0.3251, 0.4183, 0.5043], ["O", 0.2744, 0.0678, 0.455], ["O", 0.3719, 0.152, 0.2178], ["O", 0.5819, 0.6752, 0.2747], ["Er", 0.6374, 0.8954, 0.3859], ["O", 0.3396, 0.3042, 0.7381], ["Er", 0.3453, 0.2682, 0.2815], ["Er", 0.4854, 0.5416, 0.3566], ["O", 0.5331, 0.945, 0.6801], ["N", 0.0633, 0.5732, 0.7353], ["Mg", 0.518, 0.7807, 0.5103], ["Er", 0.5029, 0.0591, 0.2446], ["Er", 0.1132, 0.851, 0.4219], ["N", 0.5103, 0.6469, 0.7755], ["O", 0.5522, 0.7846, 0.8857], ["O", 0.9335, 0.568, 0.3111], ["Mg", 0.8945, 0.409, 0.2702], ["Mg", 0.2325, 0.2854, 0.8056], ["O", 0.7963, 0.9875, 0.3258], ["O", 0.2943, 0.854, 0.4055], ["O", 0.6919, 0.687, 0.4028], ["Mg", 0.8736, 0.5162, 0.4712], ["O", 0.1431, 0.5072, 0.3947], ["O", 0.245, 0.7203, 0.6058], ["Er", 0.6029, 0.2896, 0.3459], ["Mg", 0.2869, 0.2205, 0.4159], ["O", 0.7887, 0.6114, 0.5056], ["Er", 0.3972, 0.7085, 0.2797], ["Mg", 0.2084, 0.3733, 0.603], ["O", 0.2129, 0.9009, 0.8066], ["Mg", 0.7657, 0.1458, 0.3198], ["Er", 0.669, 0.2019, 0.8399], ["Er", 0.5943, 0.4729, 0.4574], ["Mg", 0.9792, 0.4998, 0.3725], ["O", 0.3468, 0.7382, 0.4842], ["Er", 0.0912, 0.5474, 0.6524], ["N", 0.6616, 0.0299, 0.7892], ["O", 0.4125, 0.3028, 0.36], ["Er", 0.6652, 0.159, 0.7151], ["O", 0.036, 0.3693, 0.6065], ["O", 0.3155, 0.7033, 0.8004], ["Mg", 0.1511, 0.7105, 0.803], ["N", 0.9299, 0.7938, 0.7447], ["O", 0.8174, 0.8823, 0.8235], ["O", 0.8126, 0.0496, 0.6075], ["Er", 0.8873, 0.0153, 0.7551], ["Mg", 0.6974, 0.0384, 0.5434], ["O", 0.5029, 0.4005, 0.6407], ["Er", 0.0102, 0.8688, 0.8226], ["O", 0.4838, 0.361, 0.5242], ["Er", 0.0852, 0.7629, 0.2755], ["O", 0.4291, 0.1184, 0.3084], ["O", 0.1611, 0.8265, 0.512], ["O", 0.6524, 0.3521, 0.8946], ["Er", 0.7769, 0.7941, 0.4767], ["O", 0.5445, 0.1803, 0.6148], ["O", 0.5249, 0.0683, 0.5104], ["O", 0.849, 0.2149, 0.5043], ["O", 0.3219, 0.4634, 0.3005], ["O", 0.3611, 0.3909, 0.8589], ["O", 0.9345, 0.323, 0.3293], ["Mg", 0.6725, 0.3756, 0.6429], ["O", 0.7275, 0.865, 0.71], ["N", 0.4471, 0.7248, 0.3595], ["Mg", 0.1617, 0.2995, 0.7075], ["O", 0.36, 0.5189, 0.5672], ["O", 0.3081, 0.8461, 0.2815], ["O", 0.7926, 0.3293, 0.7802], ["Mg", 0.7183, 0.8644, 0.2652], ["Er", 0.4694, 0.5208, 0.702], ["N", 0.6747, 0.5365, 0.7332], ["N", 0.6112, 0.0781, 0.3743], ["Er", 0.1315, 0.3466, 0.3468], ["O", 0.9494, 0.2059, 0.7127], ["Mg", 0.4758, 0.1922, 0.5453], ["Er", 0.403, 0.9507, 0.617], ["Er", 0.9785, 0.13, 0.4731], ["Mg", 0.3926, 0.6627, 0.6147], ["H", 0.6102, 0.6093, 0.2687], ["H", 0.1043, 0.5462, 0.2056], ["H", 0.3288, 0.1441, 0.1857], ["H", 0.8514, 0.7751, 0.229], ["H", 0.7104, 0.4068, 0.9216], ["H", 0.8042, 0.1423, 0.923], ["H", 0.9406, 0.6046, 0.8723], ["H", 0.545, 0.7878, 0.9221]]}, "structure_after_r2scan": {"lattice_angstrom": [[11.424, 0.0, 0.0], [-5.712, 9.894, 0.0], [0.0, 0.0, 26.304]], "sites_fractional": [["W", 0.2359, 0.6747, 0.0559], ["Se", 0.9028, 0.341, 0.993], ["Se", 0.9038, 0.3413, 0.1198], ["W", 0.4035, 0.0085, 0.0564], ["Se", 0.0691, 0.674, 0.992], ["Se", 0.0701, 0.6769, 0.1189], ["W", 0.2357, 0.1745, 0.0556], ["Se", 0.902, 0.8414, 0.992], ["Se", 0.9045, 0.8417, 0.1199], ["W", 0.4032, 0.5095, 0.0557], ["Se", 0.0689, 0.1741, 0.9923], ["Se", 0.0708, 0.175, 0.1201], ["W", 0.5698, 0.8402, 0.0571], ["Se", 0.2363, 0.5085, 0.9921], ["Se", 0.2363, 0.5084, 0.1196], ["W", 0.5711, 0.3412, 0.0566], ["Se", 0.2372, 0.0083, 0.9921], ["Se", 0.2342, 0.0066, 0.1189], ["W", 0.7369, 0.6756, 0.0567], ["Se", 0.4049, 0.3415, 0.9925], ["Se", 0.4032, 0.3436, 0.1185], ["W", 0.9041, 0.0077, 0.0567], ["Se", 0.5708, 0.675, 0.9929], ["Se", 0.5692, 0.6738, 0.1205], ["W", 0.7367, 0.1733, 0.0566], ["Se", 0.4037, 0.8422, 0.9934], ["Se", 0.4022, 0.8409, 0.1201], ["W", 0.9036, 0.5086, 0.0565], ["Se", 0.5706, 0.1744, 0.993], ["Se", 0.5713, 0.1739, 0.1201], ["W", 0.0689, 0.8413, 0.0551], ["Se", 0.7375, 0.5094, 0.9938], ["Se", 0.7373, 0.5086, 0.1204], ["W", 0.0702, 0.341, 0.056], ["Se", 0.7365, 0.0055, 0.9939], ["Se", 0.7373, 0.0069, 0.1207], ["O", 0.0898, 0.181, 0.4085], ["Er", 0.3363, 0.1768, 0.6534], ["O", 0.7884, 0.3118, 0.6823], ["N", 0.2498, 0.5146, 0.6764], ["O", 0.2508, 0.9754, 0.6922], ["Mg", 0.6265, 0.8756, 0.6418], ["O", 0.155, 0.1988, 0.6375], ["O", 0.9909, 0.5407, 0.5383], ["Mg", 0.9114, 0.3146, 0.7488], ["N", 0.0116, 0.831, 0.3527], ["Mg", 0.5113, 0.3546, 0.764], ["O", 0.3938, 0.4326, 0.4415], ["Mg", 0.4395, 0.3274, 0.8769], ["Mg", 0.9812, 0.3662, 0.54], ["O", 0.6995, 0.2465, 0.277], ["Er", 0.9742, 0.021, 0.6035], ["Er", 0.8226, 0.6249, 0.3704], ["Mg", 0.1921, 0.555, 0.7467], ["O", 0.4416, 0.2192, 0.8214], ["O", 0.5606, 0.6726, 0.6411], ["O", 0.6349, 0.492, 0.3285], ["O", 0.0924, 0.0875, 0.7917], ["O", 0.1371, 0.1737, 0.2972], ["O", 0.0166, 0.5554, 0.2316], ["Mg", 0.3582, 0.958, 0.4763], ["N", 0.7146, 0.3887, 0.4264], ["O", 0.4812, 0.2044, 0.7224], ["N", 0.9494, 0.6576, 0.8407], ["Mg", 0.3969, 0.9477, 0.3498], ["O", 0.5059, 0.8537, 0.5791], ["Mg", 0.0652, 0.8195, 0.6984], ["Mg", 0.8626, 0.2127, 0.6445], ["Er", 0.8569, 0.556, 0.7662], ["Mg", 0.6781, 0.9558, 0.8467], ["N", 0.976, 0.9699, 0.5217], ["Er", 0.7702, 0.7124, 0.6752], ["N", 0.8955, 0.8567, 0.2514], ["N", 0.9629, 0.8404, 0.6327], ["Mg", 0.1845, 0.6799, 0.5287], ["O", 0.5571, 0.9166, 0.257], ["Er", 0.6768, 0.1811, 0.4529], ["O", 0.5879, 0.6537, 0.515], ["N", 0.6894, 0.9387, 0.4737], ["Er", 0.976, 0.9829, 0.3176], ["O", 0.7584, 0.5624, 0.616], ["O", 0.7176, 0.1177, 0.8866], ["O", 0.303, 0.0691, 0.5806], ["Mg", 0.1731, 0.0075, 0.5249], ["Er", 0.3836, 0.6026, 0.8439], ["Er", 0.555, 0.5249, 0.5819], ["Mg", 0.2961, 0.68, 0.4122], ["Mg", 0.6944, 0.7122, 0.7775], ["O", 0.9881, 0.6272, 0.4224], ["Er", 0.938, 0.701, 0.5677], ["Er", 0.4876, 0.8241, 0.7527], ["O", 0.1204, 0.3168, 0.5186], ["Er", 0.28, 0.0802, 0.7683], ["O", 0.1, 0.3715, 0.7727], ["Mg", 0.3023, 0.4714, 0.4961], ["O", 0.2651, 0.065, 0.4589], ["O", 0.3994, 0.181, 0.2181], ["O", 0.5728, 0.6807, 0.2644], ["Er", 0.6373, 0.8994, 0.3901], ["O", 0.3108, 0.3052, 0.7389], ["Er", 0.3401, 0.2589, 0.288], ["Er", 0.4834, 0.5355, 0.3644], ["O", 0.4899, 0.9093, 0.6795], ["N", 0.0554, 0.6203, 0.7256], ["Mg", 0.5091, 0.7726, 0.5114], ["Er", 0.518, 0.0831, 0.2468], ["Er", 0.111, 0.8461, 0.4258], ["N", 0.494, 0.6369, 0.7773], ["O", 0.5329, 0.7914, 0.8821], ["O", 0.9282, 0.5572, 0.3204], ["Mg", 0.8858, 0.4076, 0.2755], ["Mg", 0.1948, 0.2874, 0.8036], ["O", 0.7881, 0.9847, 0.3277], ["O", 0.2969, 0.8572, 0.4114], ["O", 0.6876, 0.683, 0.4113], ["Mg", 0.8765, 0.5171, 0.4764], ["O", 0.1571, 0.4975, 0.3949], ["O", 0.2255, 0.7086, 0.6036], ["Er", 0.5927, 0.2874, 0.3512], ["Mg", 0.2835, 0.2247, 0.424], ["O", 0.8083, 0.6318, 0.503], ["Er", 0.3964, 0.7063, 0.2863], ["Mg", 0.1868, 0.3534, 0.5942], ["O", 0.1913, 0.9093, 0.8129], ["Mg", 0.7645, 0.1474, 0.325], ["Er", 0.6296, 0.2018, 0.8333], ["Er", 0.5983, 0.4809, 0.4671], ["Mg", 0.9906, 0.4886, 0.3768], ["O", 0.3261, 0.6855, 0.4867], ["Er", 0.0806, 0.5445, 0.6488], ["N", 0.6069, 0.0257, 0.7849], ["O", 0.404, 0.2914, 0.3653], ["Er", 0.6028, 0.1258, 0.7056], ["O", 0.0152, 0.3528, 0.6104], ["O", 0.2905, 0.6931, 0.7995], ["Mg", 0.1398, 0.7252, 0.8032], ["N", 0.9094, 0.7954, 0.7494], ["O", 0.7987, 0.8937, 0.8217], ["O", 0.785, 0.0372, 0.6082], ["Er", 0.8878, 0.9957, 0.7496], ["Mg", 0.6773, 0.0298, 0.5437], ["O", 0.4803, 0.3866, 0.6458], ["Er", 0.9869, 0.8669, 0.8267], ["O", 0.5339, 0.3634, 0.5325], ["Er", 0.0631, 0.7459, 0.2848], ["O", 0.4228, 0.1089, 0.3093], ["O", 0.1592, 0.8302, 0.5129], ["O", 0.621, 0.3628, 0.8898], ["Er", 0.7745, 0.8015, 0.4822], ["O", 0.5323, 0.1493, 0.6274], ["O", 0.5287, 0.076, 0.5118], ["O", 0.8375, 0.2161, 0.5054], ["O", 0.3256, 0.4532, 0.3058], ["O", 0.3202, 0.3922, 0.8595], ["O", 0.9402, 0.3183, 0.3294], ["Mg", 0.6634, 0.398, 0.6631], ["O", 0.7044, 0.8547, 0.7111], ["N", 0.4533, 0.7252, 0.3636], ["Mg", 0.1402, 0.2991, 0.7017], ["O", 0.3511, 0.5057, 0.569], ["O", 0.2729, 0.8062, 0.2938], ["O", 0.7835, 0.3444, 0.7885], ["Mg", 0.7095, 0.8711, 0.2637], ["Er", 0.4438, 0.5157, 0.7028], ["N", 0.6608, 0.5278, 0.7307], ["N", 0.6089, 0.0816, 0.3785], ["Er", 0.1302, 0.3315, 0.3487], ["O", 0.9338, 0.1773, 0.707], ["Mg", 0.4933, 0.1909, 0.5573], ["Er", 0.37, 0.9275, 0.6179], ["Er", 0.9743, 0.1387, 0.4776], ["Mg", 0.3753, 0.6531, 0.6142], ["H", 0.6034, 0.6161, 0.267], ["H", 0.0623, 0.5537, 0.2013], ["H", 0.3701, 0.1929, 0.1854], ["H", 0.8684, 0.8005, 0.2191], ["H", 0.7006, 0.4424, 0.9013], ["H", 0.7794, 0.1637, 0.9138], ["H", 0.9332, 0.598, 0.8717], ["H", 0.5052, 0.8198, 0.912]]}, "definitions": "The barrier for holes is the channel's valence edge less the insulator's, and that for electrons is the insulator's conduction edge less the channel's. By our own rule, the glass's valence edge passes over one filled level for every 20 anions, which in oxides usually puts it 0.2 to 0.7 eV under the highest, and with nitrogen can put it further. Its conduction edge passes over up to as many empty levels that are spread over fewer than ten atoms.", "run_times": ["r²SCAN and HSE06 on the channel in our DFT code, 2 runs (3 to 12 atoms): 24 to 45 s each on 16 vCPUs (AMD EPYC, Intel Xeon).", "melt, quench and vibrations of the glass with PET-MAD, 6 runs (111 atoms): 1,550 to 1,617 s each on 4 vCPUs (AMD EPYC).", "r²SCAN relaxation of the glass in our DFT code, 6 runs (111 atoms): 179 to 303 s each on 16 vCPUs (AMD EPYC, Intel Xeon).", "levels of the glass in our DFT code, once with HSE06 and twice with dielectric-dependent PBE0, 6 runs (111 atoms): 250 to 359 s each on 16 vCPUs (AMD EPYC).", "melt and quench of the film with PET-MAD, 16 runs (144 atoms): 1,059 to 2,500 s each on 4 vCPUs (AMD EPYC, Intel Xeon).", "relaxation of the sheet on the film with PET-MAD and D3, 16 runs (180 atoms): 201 to 595 s each on 4 vCPUs (AMD EPYC, Intel Xeon).", "r²SCAN+rVV10 relaxation of the stack in our DFT code, 16 runs (180 atoms): 109 to 325 s each on 16 vCPUs (AMD EPYC, Intel Xeon)."]}